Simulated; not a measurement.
{"formula": "Mg4Ta2O9", "space_group": "P-3c1", "property": "an insulator's band gap by Slater's half-occupation idea, a semilocal stand-in for GW", "method": {"name": "the DFT-1/2 method, starting from the crystal as relaxed in r²SCAN", "program": "VASP 6.6.1; Quantum ESPRESSO 7.5 for the free atoms' tabulated potentials", "run_in": "PBEsol-1/2", "in_general": "Ferreira, Marques and Teles's method (2008) adds to PBEsol the change in an atom's potential on losing half an electron, cut off to give the widest gap. It is self-consistent, without spin–orbit coupling. Against Tran and Blaha's measured gaps (2017), ours average 0.3 eV too wide for 32 semiconductors (at worst 1.0), and too narrow for five wide-gap oxides (0.5), seven wide-gap halides (1.0), and copper(I) oxide and halides (0.9). Quantum ESPRESSO's atomic code gives that change in the potential, and VASP the levels. Our own scripts trim the change, add it to the PAW data, choose the shells and radii, and find the band edges.", "caveats": ["Its base functional and its rule for d shells were kept here partly because the alternatives overshot measured gaps further, and this crystal may have been among those compared."]}, "structure": {"cell": {"a": 5.155, "c": 14.029}, "sites": [["Mg", "4d", "1/3", "2/3", 0.0162], ["Mg", "4d", "1/3", "2/3", 0.3094], ["Ta", "4c", 0, 0, 0.1427], ["O", "6f", 0.2885, 0, 0.25], ["O", "12g", 0.0287, 0.3467, 0.9153]], "relaxed_in": "r²SCAN", "starting_structure": "a measured one from the Crystallography Open Database"}, "values": {"band_gap_in_PBEsol-1/2_in_eV": 6.23, "excess_of_the_least_direct_gap_over_the_band_gap_in_PBEsol-1/2_in_eV": 0.08}, "notes_on_the_results": {"notes": ["Band gap in PBEsol-1/2, by VASP, on the structure that r²SCAN gave: 6.23 eV, indirect, from K to Γ. The least direct gap is 6.30 eV, at Γ.", "In plain PBEsol, the valence top's projection on the atoms' orbitals is 96% O p. Half an electron was taken from O 2p.", "The radius was scanned on a coarser k-mesh, where plain PBEsol gives a gap of 4.28 eV. With O 2p's potential cut off at 1.24, 1.45 and 1.70 Å, the gap is 6.02, 6.23 and 5.94 eV, so 1.43 Å was taken, at the peak of a curve through those.", "With the correction, the projection is 97% O p at the valence top, and 76% Ta d and 17% O p at the conduction bottom.", "Band gap in r²SCAN itself, by our DFT code in the ground state: 4.85 eV, direct, at Γ."]}, "run_times": {"this_calculation": ["VASP, PBEsol-1/2 ground state and band-edge search, with the coarser runs that choose the correction (30 atoms, 36 k-points): 26 min on 16 vCPUs (AMD EPYC)."]}}